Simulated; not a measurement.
{"formula": "Sc3Ir2PdSn3", "space_group": "P-62m", "property": "electron–phonon coupling and superconductivity", "method": {"name": "Harmonic phonons and their coupling to the electrons by linear response in r²SCAN, without spin–orbit coupling, and then the isotropic Eliashberg equations, with an assumed μ* of 0.13, the conventional value (arXiv:cond-mat/9604124), which we take at the phonons' root mean square energy", "program": "dft", "known_error": "In our tests on 39 superconductors it gave 0.3 to 5.5 times the measured transition temperature, and typically 1.3 times, on 20 its λ was typically 1.5 times the value inferred from experiment, and a few metals that hardly superconduct, or don't, got transitions of up to 12 K."}, "notes": ["The mesh of phonons stands for a supercell 13 Å wide. The electrons' smearing of 0.4 eV, with which the phonons were calculated, can hide a weak charge-density wave. For the sums over the Fermi surface, the phonons and their coupling were interpolated onto a much denser mesh.", "Spin–orbit coupling is left out, which may matter with Ir.", "A transition temperature of zero means that none was found down to 0.1 K."], "values": {"electron_phonon_coupling_lambda": 0.19, "lambda_by_the_element_that_moves": {"Sc": 0.05, "Ir": 0.04, "Pd": 0.04, "Sn": 0.07}, "three_lowest_branches_share_of_lambda_percent": 36, "most_strongly_coupled_share_of_the_zone_that_gives_half_of_lambda_percent": 20, "superconducting_temperature_K": 0.0, "superconducting_temperature_at_other_mu_star_K": {"0.10": 0, "0.16": 0}, "superconducting_temperature_anisotropic_K": 0.0, "sommerfeld_coefficient_with_phonon_enhancement_mJ_per_K2_per_mol_of_formula_units": 4.6, "states_of_both_spins_at_fermi_level_per_eV_per_atom": 0.18, "plasma_energy_eV": 2.3, "root_mean_square_fermi_speed_1e6_m_per_s": 0.46, "coupling_weighted_logarithmic_mean_phonon_energy_meV": 13, "coupling_weighted_root_mean_square_phonon_energy_meV": 17, "lambda_times_mean_square_phonon_energy_meV2": 56, "phonon_energy_below_which_half_of_lambda_lies_meV": 14, "highest_phonon_energy_meV": 36}, "structure": {"cell": {"a": 7.629, "c": 3.343}, "sites": [["Sc", "3f", 0.3922, 0, 0], ["Ir", "2d", "1/3", "2/3", 0.5], ["Pd", "1a", 0, 0, 0], ["Sn", "3g", 0.7175, 0, 0.5]], "relaxed_in": "r²SCAN", "starting_structure": "a calculated one from the Open Quantum Materials Database"}, "ground_state": {"method": "r²SCAN", "program": "dft", "energy_above_hull_meV_per_atom": 0, "magnetic_order": "none"}, "notes_on_the_results": {"notes": ["With an eighth of the points on the mesh for the Fermi surface, λ comes out 5% lower. That is usually mostly the coarser mesh's own error, and no error bar. The full mesh's density of states is within 3% of the converged one. The phonons' own mesh wasn't refined."]}, "run_times": {"this_property": ["r²SCAN single point, 2 runs (9 atoms): 11 s (63 k-points) and 39 s (735 k-points) on 4 vCPUs (Intel Xeon).", "r²SCAN relaxation (9 atoms, 275 k-points, 3 steps): 31 s on 4 vCPUs (Intel Xeon).", "r²SCAN DFPT electron–phonon coupling with its ground state, Boltzmann resistivity and Eliashberg equations (9 atoms, 128 k-points, 16-point q-mesh, 3,456-point fine k- and q-mesh): 6.5 min on 60 vCPUs (Intel Xeon).", "Together these used 6.6 vCPU-hours."]}}